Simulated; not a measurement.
{"formula": "LaPd2AsP", "space_group": "P4/nmm", "property": "Bader charges", "method": {"name": "r²SCAN, with Bader's analysis of the density", "program": "our DFT code", "known_error": "In our tests on over 100 crystals, our DFT code's and VASP's mean charges of an element differed by 0.01 e in the median, and by about 0.3 e at most, in perchlorates, where our DFT code's match a calculation with all the electrons."}, "notes": ["Sites are numbered by element in the order of the structure's list, and are given only where an element's atoms differ by 0.05 e or more.", "A Bader charge is not an oxidation state: in a salt it's usually smaller, and in an alloy it also counts how the atoms share the space.", "Our own script averages the atoms' charges, and gives any maximum of the density on a bond between two like atoms of a non-metal or metalloid to those atoms.", "Electrons between the atoms, as in an electride, count as an atom's unless the density has a maximum there."], "structure": {"origin_choice": 2, "cell": {"a": 4.392, "c": 9.754}, "sites": [["La", "2c", 0.25, 0.25, 0.2448], ["Pd", "2a", 0.75, 0.25, 0], ["Pd", "2c", 0.25, 0.25, 0.6285], ["As", "2b", 0.75, 0.25, 0.5], ["P", "2c", 0.25, 0.25, 0.8726]], "relaxed_in": "r²SCAN", "starting_structure": "a calculated one from the Open Quantum Materials Database"}, "values": {"mean_charges_e": {"La": 1.65, "Pd": -0.38, "As": -0.3, "P": -0.58}, "charges_of_unlike_sites_e": {"Pd1": -0.31, "Pd2": -0.46}, "mean_basin_volumes_Å3": {"La": 21.0, "Pd": 18.1, "As": 18.7, "P": 18.2}}, "ground_state": {"method": "r²SCAN", "program": "our DFT code", "energy_above_hull_meV_per_atom": 32, "magnetic_order": "none"}, "run_times": {"this_property": ["Our DFT code, r²SCAN single point with Bader charges (10 atoms, 486 k-points): 23 s on 4 vCPUs (AMD EPYC)."]}}